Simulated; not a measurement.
{"formula": "ZnInGaTe4", "space_group": "I-4", "property": "second-order optical susceptibility", "method": {"name": "r²SCAN perturbation theory to third order, for the electrons at low frequency with the ions held, on the structure from r²SCAN+rVV10", "program": "The DFT code, with our own scripts for the figures over directions", "known_error": "In our tests on CdTe, ZnGeP₂, GaAs and ZnO, whose gaps in r²SCAN are under 1.5 eV, the largest entries were 1.2, 1.2, 1.35 and 3.2 times those measured with infrared light (ZnO's by Zu et al., arXiv:2304.14532), and a smaller entry was far rougher."}, "notes": ["The response has local fields but no excitons, and keeps r²SCAN's own gap, which is about 1.5 eV on its k-mesh, though a mesh can miss the band edges.", "d is half of χ⁽²⁾, in Voigt's notation with x, y and z along a, b and c. Symmetry, and Kleinman's at low frequency, gives the entries that aren't listed, and all change sign in the inverted crystal.", "A powder's d is Kurtz and Perry's root mean square over orientations, which ignores phase matching. The largest d is a size, without its sign.", "The values leave out spin–orbit coupling.", "The remaining notes are on the crystal's structure and ground state.", "The gap in r²SCAN+rVV10 is typically 20 to 30% too narrow, by our tests.", "With spin–orbit coupling a gap in r²SCAN+rVV10 is usually too narrow, so it needn't be nearer the real one than the gap without."], "values": {"powder_d_pm_per_V": 86.0, "largest_d_with_pump_and_harmonic_polarised_alike_pm_per_V": 118, "light_polarised_for_that_d": "at θ = 55° from z and φ = −41° from x", "d_pm_per_V": {"d14": 101, "d31": -14.1}, "refractive_indices_for_light_polarised": {"across c": 3.017, "along c": 2.975}, "miller_ratio_pm_per_V": 0.167}, "structure": {"cell": {"a": 6.017, "c": 12.229}, "sites": [["Zn", "2a", 0, 0, 0], ["In", "2c", 0, 0.5, 0.25], ["Ga", "2b", 0, 0, 0.5], ["Te", "8g", 0.2199, 0.2763, 0.6276]], "relaxed_in": "r²SCAN+rVV10", "starting_structure": "a calculated one, made by putting other elements into a structure from the Materials Project or the Crystallography Open Database and relaxing it with the learned potential PET-OMat"}, "ground_state": {"method": "r²SCAN+rVV10", "program": "dft", "energy_above_hull_meV_per_atom": 3, "magnetic_order": "none"}, "notes_on_the_results": {"notes": ["Miller's ratio is the powder's d over the cube of the mean linear susceptibility. The run bounds its own numerical error at 0.10 pm/V in an entry of d."]}, "run_times": {"this_property": ["r²SCAN DFPT Raman tensors and χ⁽²⁾ with their ground state (7 atoms, 4×4×4 k-mesh, 9×9×9 k-mesh for the density and further k-points of its own for the field's response): 22 s on one H100 GPU."]}}